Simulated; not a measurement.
{"formula": "Na3LaCe2S6", "space_group": "C2/m", "property": "magnetic ground state among collinear orders", "method": {"name": "r²SCAN+rVV10", "program": "dft", "known_error": "On compounds of Ce, Yb and the actinides in our tests, it told rightly whether a magnet has a net moment or is an antiferromagnet in 29 of 41, and gave moments to 30 of 43 that have no magnetic order. Its competing phases and elements may have used any of our builds. Put on one zero, their energies agreed within 0.13 meV per atom in nine of ten, but about one magnetic run in fifty ended in another state."}, "notes": ["The moments are spins alone, and a site's is that within a sphere whose radius is about 0.4 of its atom's shortest bond.", "r²SCAN leaves the 4f electron of trivalent Ce at the Fermi level, which can make an insulator a metal. A partly filled 4f shell has several states in r²SCAN, and a calculation can end in one that is up to 0.1 eV per atom above the lowest.", "Beside the open 4f shell of trivalent Ce, Eu or Yb, the gap in r²SCAN+rVV10 usually opens at the 4f levels, and was 4 to 8 times too narrow in our tests on five oxides.", "The moment on Ce is the spin alone, without the orbital moment, which opposes the spin and is usually larger."], "caution": "Some of these results are doubtful; see the notes after them.", "values": {"magnetic_order": "ferromagnetic", "kind_of_order_is_decided_in_this_method": false, "net_moment_μB_per_formula_unit": 2.0, "magnetisation_T": 0.079, "site_moments_μB": {"Ce": 0.99}, "list_of_orders": [{"order": "spins opposed in all of the Ce–Ce pairs at 4.17 Å and half at 6.98 Å", "energy_meV_per_magnetic_atom": 0.0}, {"order": "parallel spins", "energy_meV_per_magnetic_atom": 0}, {"order": "spins opposed in none of the Ce–Ce pairs at 4.17 Å and all at 6.98 Å", "energy_meV_per_magnetic_atom": 0.0}, {"order": "spins opposed in 1/3 of the Ce–Ce pairs at 4.17 Å and none at 6.98 Å", "energy_meV_per_magnetic_atom": 0.2}]}, "structure": {"cell": {"a": 7.224, "b": 12.513, "c": 6.979, "beta": 110.18}, "sites": [["Na", "2a", 0, 0, 0], ["Na", "4g", 0, 0.3327, 0], ["La", "2d", 0, 0.5, 0.5], ["Ce", "4h", 0, 0.1666, 0.5], ["S", "4i", 0.2432, 0, 0.7384], ["S", "8j", 0.2474, 0.3319, 0.7376]], "relaxed_in": "r²SCAN+rVV10", "starting_structure": "a calculated one from the Alexandria database"}, "ground_state": {"method": "r²SCAN+rVV10", "program": "dft", "energy_above_hull_meV_per_atom": 0}, "notes_on_the_results": {"notes": ["By their coarse meshes of k-points, the list's energies can be several meV off.", "The lowest orders that were compared lie within 1 meV per magnetic atom of each other, so in this method the crystal would order only below about 10 K, if at all, unless other pairs of spins couple more strongly.", "The magnetic order is undecided, since the lowest states are too close to rank with confidence. One of them has opposed spins and no net moment, and the values are for another.", "This is the lowest state found from 13 collinear starts. The list's distances and energies, per Ce, are from rougher runs with fewer k-points, on the structure relaxed from parallel spins. With the full k-points, and relaxed only where that promised a gain, the best other state lies 0.2 meV per Ce higher. The gap depends on the order: in r²SCAN+rVV10 and on the same k-points, another state, with opposed spins and no net moment, has a gap that is 0.12 eV wider. The list leaves out further states, from +0.3 up."]}}